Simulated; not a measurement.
{"material": "amorphous SiO₂/largely crystalline HfO₂ with an oxide layer of 75% Ga and 25% W", "family": "dipole layers between amorphous silica and largely crystalline hafnia", "design": {"dopant": "W", "codopant": "Ga", "share": 75}, "added_cations_1e14_per_cm2": {"Ga": 5.44, "W": 1.81}, "method": "Learned potentials made this structure. NEP89 quenched the two films, and PET-MAD relaxed them, and then, with every mass set to 25 u, melted the middle of the stack at 5000 K, held it at 3200 K for 4.5 ps, cooled it to 1400 K in 9 ps and then to 100 K, and relaxed it. r²SCAN at 500 eV (PAW, Γ point, dipole correction) then relaxed it for up to 12 steps, towards 0.12 eV/Å. Atoms tagged 0 stayed where the potentials put them, and those tagged 2 moved as one body. The undoped stacks' and crystalline oxides' values were calculated beforehand in the DFT code, with the same PAW files. A threshold shift is the vacuum step of a blank, which is the same stack with a layer of HfO₂, less this stack's.", "check_against_measurements": "This method missed its check: for six elements, differences between mean shifts were 0.32 V off, where 0.25 was allowed and predicting no change gives 0.44. That supports a large change's direction, and not its size. The other quantities are unchecked. No measured shift was compared for Ga. No measured shift was compared for W.", "limits": "There is no silicon channel, gate metal or fixed charge, and the layer was put at the interface by hand. The potentials have no explicit long-range electrostatics. PET-MAD's energies favour large dipoles more than r²SCAN's do, so it probably exaggerates differences between layers. The slab's free faces can set its gap. The melt's height is fixed by an assumed volume for each oxide, which the added thickness mostly repeats.", "note": "This is one small glass. Its step scatters from glass to glass by 0.6 to 1.2 V, depending on the layer, so only the mean of many is a prediction. A state's shares are as the DFT code divides it among the atoms, and another division would give other shares.", "zero_of_the_shifts": "The blank only adds HfO₂ to HfO₂, which should shift nothing, yet its vacuum step lies 0.26 ± 0.05 V from that of the stack with no layer, for an unknown cause. So the zero of these shifts is unsure by about that much, and those from the blank were mostly more negative than the measured ones.", "threshold_shift_of_all_cells_V": {"mean": 0.185, "standard_error": 0.071, "cells": 127, "mean_from_the_stack_with_no_layer": 0.453}, "r2SCAN": {"vacuum_step_hafnia_less_silica_eV": -0.28, "slab_gap_eV": 2.759, "highest_filled_state_shares": {"O": 0.96, "Si": 0.0, "Hf": 0.04, "Ga": 0.0, "W": 0.0}, "lowest_empty_state_shares": {"O": 0.4, "Si": 0.0, "Hf": 0.08, "Ga": 0.0, "W": 0.52}, "threshold_shift_V": -1.338, "largest_force_left_eV_per_angstrom": 0.101, "dopants": {"Ga": {"effective_coordination_number": 4.18, "oxygen_bond_angstrom": 1.877, "share_of_its_oxygens_on_Si": 0.28, "share_of_its_oxygens_on_Hf": 0.5}, "W": {"effective_coordination_number": 4.44, "oxygen_bond_angstrom": 1.824, "share_of_its_oxygens_on_Si": 0.11, "share_of_its_oxygens_on_Hf": 0.78}}, "Si_O_Si_bridges": 44, "oxygens_on_one_Si": 8, "O_O_bonds": 0}, "structure_from_the_learned_potentials": {"cell_angstrom": [10.5, 10.5, 29.0], "elements": "O O O O Si O Si O O O O O Si O O Si Si Si O Si Si O O O Si O Si O O Si O O O Si O O O O O Si Si O O Si O O O O O Si Si O O O O O O Si Si O Si O O O Si Si O O Si O O Si O O Hf Hf O O O O O O O O O Hf Hf O Hf O Hf Hf Hf Hf O O Hf O Hf O O O O O O O O Hf Hf O Hf Hf Hf O O O Hf O O O O O O Hf O Hf O O O O O O Hf Hf O O O Hf O O O O Hf Hf Ga Ga O O O O O W O Ga O Ga O O O O W Ga Ga O O O O", "tags": "10110000110111101011100100001110110111110001000101110100000011100101001011211212112221121211122221221211121222221122222121121111121221211112221211111111111111111111111", "positions_angstrom": [[0.643, 9.372, 10.089], [8.443, 6.073, 7.786], [7.204, 4.746, 12.96], [5.468, 10.085, 11.848], [9.724, 2.888, 8.268], [2.887, 0.908, 7.972], [4.263, 3.494, 6.94], [10.034, 6.24, 5.776], [2.83, 8.211, 10.059], [9.652, 5.715, 12.505], [4.219, 4.968, 6.273], [10.369, 6.458, 10.128], [3.462, 1.815, 9.266], [5.245, 7.575, 10.452], [1.639, 5.215, 12.227], [7.697, 0.242, 5.797], [1.375, 1.236, 11.686], [8.454, 5.959, 6.153], [5.524, 2.864, 14.682], [3.355, 5.063, 11.879], [7.457, 8.543, 14.224], [3.634, 6.554, 8.135], [2.22, 6.694, 5.97], [10.259, 1.038, 11.452], [1.938, 1.7, 6.886], [7.77, 4.581, 5.563], [6.352, 8.117, 6.057], [4.83, 7.526, 5.913], [8.044, 5.393, 10.41], [6.097, 0.523, 10.676], [9.048, 3.32, 11.69], [3.028, 2.708, 6.184], [8.898, 8.762, 8.949], [9.157, 5.67, 9.238], [8.655, 2.882, 7.08], [9.091, 1.935, 9.39], [6.596, 8.049, 12.904], [3.734, 3.506, 11.995], [2.232, 1.808, 10.392], [8.936, 1.878, 10.99], [7.491, 9.409, 8.44], [9.236, 10.458, 5.354], [0.541, 7.594, 7.871], [1.774, 8.841, 11.095], [6.641, 9.567, 5.325], [3.904, 3.24, 8.532], [10.012, 4.357, 8.902], [6.656, 9.906, 9.683], [6.643, 8.289, 7.64], [3.864, 7.011, 9.695], [8.393, 4.792, 11.921], [1.058, 7.733, 12.068], [7.672, 0.173, 7.431], [3.9, 8.378, 12.573], [0.144, 10.117, 7.638], [0.609, 8.67, 5.47], [5.844, 3.1, 6.769], [0.024, 8.908, 8.719], [0.727, 7.261, 6.271], [7.322, 1.73, 5.245], [0.405, 6.288, 11.666], [1.465, 2.01, 13.094], [3.415, 5.624, 10.388], [1.306, 0.767, 5.714], [0.179, 10.134, 6.008], [5.359, 8.415, 11.874], [0.671, 2.4, 7.686], [9.047, 8.259, 14.156], [3.73, 6.478, 6.537], [7.495, 7.1, 5.511], [4.857, 1.306, 9.974], [7.357, 3.101, 6.152], [3.121, 4.47, 14.676], [4.577, 1.775, 20.125], [7.258, 7.061, 23.327], [3.158, 1.878, 18.669], [4.838, 10.054, 15.434], [8.406, 1.812, 23.755], [7.042, 1.5, 19.715], [8.732, 3.563, 21.942], [9.846, 2.039, 19.974], [10.441, 8.049, 17.031], [3.156, 5.308, 23.752], [0.758, 3.559, 21.749], [0.719, 8.811, 23.707], [5.885, 10.363, 19.668], [1.361, 1.468, 15.099], [8.408, 8.81, 23.755], [0.283, 3.758, 19.392], [6.007, 3.564, 21.742], [4.453, 8.666, 16.921], [4.866, 1.538, 16.157], [6.166, 7.218, 19.62], [7.259, 3.562, 23.328], [3.162, 8.815, 23.751], [5.966, 8.813, 23.696], [4.598, 8.814, 22.222], [4.284, 5.931, 12.84], [9.85, 8.812, 22.233], [3.161, 1.812, 23.751], [8.264, 5.11, 15.83], [3.478, 3.562, 21.934], [2.603, 8.474, 17.759], [5.421, 7.164, 17.698], [0.917, 6.497, 14.735], [3.482, 7.062, 21.942], [7.607, 3.637, 18.492], [4.598, 1.814, 22.221], [7.261, 0.06, 23.328], [0.717, 1.813, 23.71], [9.849, 1.813, 22.234], [2.011, 3.56, 23.332], [8.518, 1.85, 18.459], [2.767, 1.735, 16.644], [8.731, 7.065, 21.936], [5.961, 5.312, 23.699], [2.011, 7.062, 23.332], [6.008, 7.06, 21.74], [0.76, 7.064, 21.748], [2.168, 3.433, 19.174], [3.481, 0.064, 21.935], [5.368, 5.298, 19.942], [3.746, 7.762, 15.218], [2.016, 0.061, 23.333], [4.716, 0.015, 17.926], [9.751, 6.852, 18.641], [9.933, 5.444, 20.112], [2.03, 0.208, 19.241], [1.684, 9.718, 14.662], [0.714, 5.316, 23.7], [4.76, 8.656, 20.073], [8.404, 5.314, 23.751], [4.595, 5.311, 22.224], [5.945, 3.407, 19.501], [5.965, 1.814, 23.695], [7.236, 8.973, 19.446], [10.067, 2.892, 17.584], [0.27, 8.248, 15.104], [0.823, 0.048, 16.911], [8.734, 0.062, 21.942], [0.76, 0.061, 21.752], [6.009, 0.061, 21.742], [3.512, 9.68, 13.973], [9.845, 5.315, 22.227], [3.975, 3.032, 13.707], [9.816, 4.287, 16.396], [8.872, 0.366, 17.051], [4.82, 2.836, 17.838], [0.135, 5.346, 17.706], [5.778, 5.441, 15.484], [7.4, 1.333, 11.252], [1.187, 9.476, 18.26], [0.507, 3.512, 15.127], [4.267, 6.058, 14.654], [8.231, 2.631, 14.832], [6.979, 6.409, 16.577], [3.488, 1.307, 14.293], [7.393, 10.228, 14.318], [7.834, 6.609, 18.279], [6.857, 8.015, 15.622], [8.273, 0.927, 15.407], [1.371, 4.844, 14.221], [6.99, 4.153, 14.685], [9.989, 0.707, 14.767], [0.022, 8.667, 19.47], [6.816, 1.423, 16.593], [2.108, 10.213, 11.953]]}, "structure_after_r2SCAN": {"cell_angstrom": [10.5, 10.5, 29.0], "elements": "O O O O Si O Si O O O O O Si O O Si Si Si O Si Si O O O Si O Si O O Si O O O Si O O O O O Si Si O O Si O O O O O Si Si O O O O O O Si Si O Si O O O Si Si O O Si O O Si O O Hf Hf O O O O O O O O O Hf Hf O Hf O Hf Hf Hf Hf O O Hf O Hf O O O O O O O O Hf Hf O Hf Hf Hf O O O Hf O O O O O O Hf O Hf O O O O O O Hf Hf O O O Hf O O O O Hf Hf Ga Ga O O O O O W O Ga O Ga O O O O W Ga Ga O O O O", "tags": "10110000110111101011100100001110110111110001000101110100000011100101001011211212112221121211122221221211121222221122222121121111121221211112221211111111111111111111111", "positions_angstrom": [[0.591, 9.365, 10.108], [8.443, 6.073, 7.786], [6.964, 4.664, 12.844], [5.386, 10.017, 11.792], [9.724, 2.888, 8.268], [2.887, 0.908, 7.972], [4.263, 3.494, 6.94], [10.034, 6.24, 5.776], [2.735, 8.232, 9.979], [9.423, 5.737, 12.457], [4.219, 4.968, 6.273], [10.216, 6.491, 10.117], [3.431, 1.818, 9.266], [5.121, 7.507, 10.428], [1.368, 5.13, 12.154], [7.697, 0.242, 5.797], [1.27, 1.226, 11.616], [8.454, 5.959, 6.153], [5.102, 2.744, 14.546], [3.084, 5.031, 11.826], [7.176, 8.4, 14.173], [3.634, 6.554, 8.135], [2.22, 6.694, 5.97], [10.16, 1.013, 11.423], [1.938, 1.7, 6.886], [7.77, 4.581, 5.563], [6.352, 8.117, 6.057], [4.83, 7.526, 5.913], [7.927, 5.294, 10.333], [6.034, 0.48, 10.667], [8.95, 3.306, 11.705], [3.028, 2.708, 6.184], [8.892, 8.772, 8.937], [9.089, 5.631, 9.234], [8.655, 2.882, 7.08], [9.046, 1.963, 9.387], [6.346, 7.896, 12.852], [3.532, 3.495, 11.886], [2.157, 1.774, 10.34], [8.846, 1.874, 10.982], [7.491, 9.409, 8.44], [9.236, 10.458, 5.354], [0.541, 7.594, 7.871], [1.732, 8.807, 11.104], [6.641, 9.567, 5.325], [3.904, 3.24, 8.532], [10.012, 4.357, 8.902], [6.613, 9.895, 9.654], [6.643, 8.289, 7.64], [3.737, 6.989, 9.686], [8.209, 4.751, 11.878], [0.97, 7.69, 12.043], [7.672, 0.173, 7.431], [3.67, 8.392, 12.432], [0.144, 10.117, 7.638], [0.609, 8.67, 5.47], [5.844, 3.1, 6.769], [0.024, 8.908, 8.719], [0.727, 7.261, 6.271], [7.322, 1.73, 5.245], [0.22, 6.285, 11.655], [1.336, 2.078, 12.996], [3.156, 5.646, 10.355], [1.306, 0.767, 5.714], [0.179, 10.134, 6.008], [5.178, 8.374, 11.825], [0.671, 2.4, 7.686], [8.776, 8.198, 14.052], [3.73, 6.478, 6.537], [7.495, 7.1, 5.511], [4.8, 1.292, 9.988], [7.357, 3.101, 6.152], [2.723, 4.316, 14.566], [3.938, 1.615, 19.994], [6.535, 6.878, 23.184], [2.578, 1.695, 18.517], [4.448, 9.89, 15.448], [7.683, 1.628, 23.612], [6.421, 1.338, 19.576], [8.009, 3.379, 21.799], [9.166, 1.856, 19.827], [9.943, 7.83, 16.932], [2.432, 5.124, 23.61], [0.035, 3.375, 21.607], [-0.004, 8.627, 23.565], [5.291, 10.191, 19.572], [0.974, 1.328, 14.963], [7.684, 8.626, 23.613], [-0.349, 3.544, 19.291], [5.284, 3.38, 21.6], [3.89, 8.54, 16.922], [4.45, 1.43, 16.059], [5.559, 7.038, 19.5], [6.535, 3.378, 23.186], [2.438, 8.631, 23.609], [5.242, 8.629, 23.554], [3.874, 8.63, 22.079], [3.935, 5.927, 12.822], [9.126, 8.628, 22.09], [2.438, 1.628, 23.608], [7.834, 4.981, 15.701], [2.754, 3.378, 21.792], [2.018, 8.292, 17.654], [4.908, 7.02, 17.538], [0.588, 6.376, 14.648], [2.759, 6.878, 21.799], [6.983, 3.512, 18.391], [3.874, 1.63, 22.079], [6.538, -0.124, 23.186], [-0.006, 1.629, 23.567], [9.126, 1.629, 22.091], [1.288, 3.376, 23.189], [7.853, 1.714, 18.276], [2.261, 1.581, 16.486], [8.007, 6.881, 21.794], [5.238, 5.129, 23.556], [1.288, 6.878, 23.19], [5.285, 6.876, 21.598], [0.037, 6.881, 21.606], [1.532, 3.194, 19.048], [2.758, -0.119, 21.792], [4.712, 5.138, 19.783], [3.294, 7.651, 15.144], [1.293, -0.123, 23.191], [4.139, -0.086, 17.842], [9.211, 6.647, 18.554], [9.265, 5.224, 19.986], [1.448, 0.036, 19.124], [1.295, 9.642, 14.559], [-0.01, 5.132, 23.558], [4.121, 8.465, 19.867], [7.68, 5.131, 23.609], [3.872, 5.127, 22.081], [5.325, 3.258, 19.389], [5.242, 1.631, 23.553], [6.628, 8.794, 19.372], [9.448, 2.702, 17.436], [-0.057, 8.12, 15.066], [0.3, -0.17, 16.763], [8.011, -0.122, 21.8], [0.036, -0.123, 21.61], [5.286, -0.123, 21.6], [3.169, 9.531, 13.957], [9.122, 5.131, 22.085], [3.528, 2.867, 13.573], [9.351, 4.118, 16.262], [8.354, 0.162, 16.892], [4.247, 2.688, 17.709], [-0.38, 5.145, 17.627], [5.356, 5.294, 15.384], [7.325, 1.305, 11.238], [0.599, 9.3, 18.164], [0.089, 3.371, 15.021], [3.829, 5.924, 14.629], [7.776, 2.511, 14.684], [6.541, 6.248, 16.477], [3.179, 1.117, 14.214], [7.0, 10.076, 14.231], [7.296, 6.442, 18.2], [6.594, 7.836, 15.54], [7.871, 0.808, 15.273], [0.978, 4.699, 14.137], [6.569, 4.028, 14.539], [9.577, 0.658, 14.621], [-0.588, 8.493, 19.348], [6.39, 1.392, 16.49], [1.981, 10.217, 11.949]]}, "run_times": ["melt and quench of 2 cells with the learned potential PET-MAD, 64 runs (167 atoms): 2,090 to 6,713 s each on 4 vCPUs (AMD EPYC, Intel Xeon).", "r²SCAN relaxation, 127 runs (167 atoms): 114 to 1,337 s each on 16 vCPUs (AMD EPYC, Intel Xeon).", "HSE06 single point, 4 runs (167 atoms): 432 to 1,443 s each on 16 vCPUs (AMD EPYC, Intel Xeon)."]}